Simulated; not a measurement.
{"material": "amorphous Fe₆₀P₂₄B₁₀Ta₆", "nominal_atomic_percent": {"B": 10.0, "Fe": 60.0, "P": 24.0, "Ta": 6.0}, "how_its_cells_were_made": "The learned potential PET-OMat-S 1.0 cooled 4 melts of about 100 atoms (starting temperature 2300 to 2400 K) at 64 to 67 K/ps, with its pressure corrected to DFT's, to 45% of their starting temperature, and then to 300 K in a few ps. VASP, in r²SCAN at one k-point, with collinear spin from a ferromagnetic start, then relaxed each glass's atoms and volume at 0 K. So fast a quench leaves more disorder than a real glass has, and the composition may really crystallise or unmix.", "cell": "Number 2 of 4. One cell's values scatter about the glass's.", "atoms_in_the_cell": {"B": 10, "Fe": 60, "P": 24, "Ta": 6}, "structure": {"method": "A learned potential's quench, relaxed in r²SCAN by VASP.", "cubic_cell_side_angstrom": 10.469, "positions_angstrom": {"B": [[6.73, 2.75, 4.14], [4.95, 1.7, 1.09], [4.13, 3.7, 8.34], [6.85, 3.62, 5.72], [9.58, 4.45, 7.35], [5.77, 4.22, 8.54], [5.3, 9.63, 8.97], [8.61, 5.45, 8.33], [5.65, 0.04, 4.95], [2.42, 0.66, 9.71]], "Fe": [[4.61, 5.24, 2.36], [3.55, 0.23, 1.58], [5.54, 5.02, 6.59], [0.42, 1.27, 4.59], [0.55, 2.01, 9.51], [10.23, 8.25, 0.38], [0.42, 3.74, 3.35], [8.56, 2.33, 3.54], [1.06, 0.07, 0.64], [2.15, 6.15, 2.22], [3.64, 7.47, 3.74], [3.63, 9.93, 3.98], [10.38, 1.71, 1.88], [8.36, 6.39, 10.3], [10.23, 9.64, 6.08], [1.82, 6.59, 9.71], [6.02, 7.17, 2.9], [9.16, 1.3, 7.4], [0.35, 5.32, 5.69], [7.08, 8.58, 8.87], [7.62, 9.52, 6.14], [6.7, 6.09, 8.46], [0.15, 5.82, 0.92], [9.81, 7.47, 4.82], [0.75, 10.28, 8.51], [3.99, 8.29, 10.09], [8.15, 5.39, 6.16], [2.69, 2.22, 0.55], [3.24, 9.72, 8.29], [5.81, 6.92, 0.28], [4.98, 7.89, 7.72], [2.88, 1.92, 8.09], [6.93, 0.62, 8.39], [5.09, 10.37, 6.97], [7.22, 10.42, 3.71], [1.3, 8.95, 4.24], [2.73, 4.7, 4.09], [7.56, 3.47, 7.66], [2.26, 4.06, 9.4], [3.23, 3.97, 6.47], [4.11, 5.82, 8.59], [7.29, 4.27, 10.0], [9.26, 3.18, 5.67], [9.94, 4.38, 9.5], [6.78, 1.96, 0.03], [6.35, 3.1, 2.15], [2.29, 0.05, 6.12], [5.23, 1.28, 3.27], [0.83, 3.52, 7.41], [5.59, 8.43, 5.1], [3.36, 6.43, 6.06], [2.79, 2.02, 3.96], [4.95, 3.4, 4.68], [5.35, 2.5, 7.26], [6.95, 4.84, 3.95], [8.99, 7.41, 7.31], [4.52, 0.94, 9.61], [6.98, 1.55, 5.78], [2.11, 8.59, 1.75], [8.51, 6.82, 2.4]], "P": [[6.89, 7.27, 6.57], [4.43, 8.58, 1.92], [8.86, 0.65, 5.01], [3.48, 8.65, 6.1], [4.17, 1.43, 5.58], [8.69, 2.45, 9.38], [1.94, 5.54, 7.66], [10.18, 6.7, 9.11], [7.72, 8.35, 3.93], [0.83, 3.62, 0.91], [1.65, 6.7, 4.55], [1.36, 3.2, 5.27], [9.04, 9.54, 8.04], [6.75, 5.31, 1.54], [4.9, 5.76, 4.53], [0.85, 1.41, 6.97], [3.62, 6.02, 0.43], [1.6, 0.35, 2.86], [7.91, 1.08, 1.88], [9.18, 5.2, 4.01], [7.99, 8.41, 0.69], [1.8, 8.8, 9.79], [3.89, 3.13, 2.41], [0.26, 7.46, 2.53]], "Ta": [[8.89, 4.1, 1.65], [1.29, 7.89, 7.24], [4.76, 3.82, 0.07], [9.69, 9.74, 2.75], [6.1, 10.0, 0.78], [8.99, 0.16, 10.27]]}}, "density": {"method": "The volume that VASP's r²SCAN gave after the learned potential's quench.", "known_error": "Against 31 measured amorphous metals it was 3% high on average, and its root-mean-square error in a change was 9%.", "g_per_cm3": 7.65}}